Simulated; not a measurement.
{"formula": "C8H8K2O8Zn", "space_group": "C2/c", "property": "electric field gradients and quadrupole couplings", "method": {"name": "r²SCAN+rVV10", "program": "dft", "known_error": "In our tests on 74 crystals, 83 quadrupole couplings of various elements lay typically 10% from the measured ones, and within 25% four times in five, though small ones can be far off."}, "notes": ["The gradients are for atoms at rest. Vzz is the tensor's principal value of largest size. A coupling is the size of eQVzz/h, for the isotope's tabulated quadrupole moment Q (Stone, IAEA, INDC(NDS)-0833, 2021). A site's number counts its element's sites in the structure's order.", "Our tests had no ²H. Where water or a CH₃, NH₃ or NH₄ group turns, a measured coupling is an average, and can be far smaller.", "The remaining notes are on the crystal's structure and ground state.", "The gap in r²SCAN+rVV10 is typically 20 to 30% too narrow, by our tests."], "caution": "Some of these results are doubtful; see the notes after them.", "values": {"sites": {"K1": {"Vzz_1e21_V_per_m2": 1.21, "asymmetry": 0.08, "isotope": "39K", "quadrupole_coupling_size_MHz": 1.76, "highest_NQR_line_MHz": 0.881}, "K2": {"Vzz_1e21_V_per_m2": 1.17, "asymmetry": 0.83, "isotope": "39K", "quadrupole_coupling_size_MHz": 1.71, "highest_NQR_line_MHz": 0.947}, "Zn": {"Vzz_1e21_V_per_m2": 3.85, "asymmetry": 0.03, "Vzz_axis": "at 58° to its shortest bond (to O)", "isotope": "67Zn", "quadrupole_coupling_size_MHz": 11.4, "highest_NQR_line_MHz": 3.41}, "H1": {"Vzz_1e21_V_per_m2": 2.77, "asymmetry": 0.05, "isotope": "2H", "quadrupole_coupling_size_MHz": 0.192, "highest_NQR_line_MHz": 0.146}, "H2": {"Vzz_1e21_V_per_m2": 2.78, "asymmetry": 0.03, "isotope": "2H", "quadrupole_coupling_size_MHz": 0.192, "highest_NQR_line_MHz": 0.145}, "H3": {"Vzz_1e21_V_per_m2": 2.68, "asymmetry": 0.03, "isotope": "2H", "quadrupole_coupling_size_MHz": 0.185, "highest_NQR_line_MHz": 0.14}, "H4": {"Vzz_1e21_V_per_m2": 2.68, "asymmetry": 0.03, "isotope": "2H", "quadrupole_coupling_size_MHz": 0.185, "highest_NQR_line_MHz": 0.14}, "C1": {"Vzz_1e21_V_per_m2": 0.76, "asymmetry": 0.66}, "C2": {"Vzz_1e21_V_per_m2": 4.09, "asymmetry": 0.4}, "C3": {"Vzz_1e21_V_per_m2": 4.13, "asymmetry": 0.49}, "C4": {"Vzz_1e21_V_per_m2": 0.52, "asymmetry": 0.59}, "O1": {"Vzz_1e21_V_per_m2": -10.0, "asymmetry": 0.96, "isotope": "17O", "quadrupole_coupling_size_MHz": 6.19, "highest_NQR_line_MHz": 1.65}, "O2": {"Vzz_1e21_V_per_m2": -13.7, "asymmetry": 0.29, "isotope": "17O", "quadrupole_coupling_size_MHz": 8.49, "highest_NQR_line_MHz": 2.5}, "O3": {"Vzz_1e21_V_per_m2": 11.0, "asymmetry": 0.83, "isotope": "17O", "quadrupole_coupling_size_MHz": 6.82, "highest_NQR_line_MHz": 1.85}, "O4": {"Vzz_1e21_V_per_m2": -13.5, "asymmetry": 0.39, "isotope": "17O", "quadrupole_coupling_size_MHz": 8.34, "highest_NQR_line_MHz": 2.43}}}, "structure": {"cell": {"a": 9.197, "b": 21.076, "c": 7.4, "beta": 124.32}, "sites": [["K", "4e", 0, 0.0338, 0.25], ["K", "4e", 0, 0.4511, 0.25], ["Zn", "4e", 0, 0.8621, 0.25], ["H", "8f", 0.1108, 0.3574, 1.0013], ["H", "8f", 0.121, 0.3018, 0.4721], ["H", "8f", 0.1588, 0.3119, 0.8434], ["H", "8f", 0.1659, 0.2075, 0.2969], ["C", "8f", 0.0963, 0.356, 0.8443], ["C", "8f", 0.1773, 0.1728, 0.5729], ["C", "8f", 0.199, 0.4116, 0.8396], ["C", "8f", 0.2482, 0.2151, 0.4745], ["O", "8f", 0.09, 0.1997, 0.6379], ["O", "8f", 0.1344, 0.446, 0.6754], ["O", "8f", 0.1451, 0.0783, 0.9888], ["O", "8f", 0.2048, 0.1145, 0.5849]], "relaxed_in": "r²SCAN+rVV10", "starting_structure": "a measured one from the Crystallography Open Database"}, "ground_state": {"method": "r²SCAN+rVV10", "program": "dft", "energy_above_hull_meV_per_atom": 89, "magnetic_order": "none"}, "notes_on_the_results": {"notes": ["Where the asymmetry is near 1, Vzz's sign and axis say little."]}, "run_times": {"this_property": ["r²SCAN+rVV10 single point with electric field gradients (54 atoms, 72 k-points): 25 s on 16 vCPUs (AMD EPYC)."]}}